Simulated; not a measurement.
{"formula": "SrAg2GeF8", "space_group": "P2/m", "property": "refractive index and optical absorption", "method": {"name": "r²SCAN by independent particles, moved to HSE06's gap, without excitons, local fields, phonons or spin–orbit coupling", "program": "dft", "known_error": "In our tests on 54 crystals with direct gaps over 1.2 eV, it missed the refractive index measured below the gap by 3% on average, while Abbe numbers were about a quarter too high, and absorption near the edge was often only half the measured."}, "notes": ["The onsets share the error of HSE06's gap. In our tests on 80 compounds of Cu or Ag, HSE06 missed the measured gap by 0.35 eV on average, and was usually too narrow.", "The remaining notes are on the crystal's structure and ground state.", "r²SCAN puts Cu's and Ag's filled d levels too high, so such a compound's gap is typically 1 to 2 eV too narrow, and can close."], "values": {"refractive_index_at_long_wavelengths": 1.54, "electronic_permittivity": 2.36, "refractive_index_at_589_nm": 1.55, "refractive_index_at_589_nm_by_polarisation": {"at 34° from c": 1.54, "along b": 1.55, "at 41° from a": 1.55}, "birefringence_at_long_wavelengths": 0.014, "birefringence_at_589_nm": 0.014, "abbe_number": 62, "onset_of_direct_absorption_at_1_per_μm_eV": 4.93, "onset_above_band_gap_eV": 1.22, "onset_of_direct_absorption_at_10_per_μm_eV": 7.04, "direct_absorption_at_589_nm_per_μm": 0, "efficiency_of_an_ideal_solar_cell_0.5_μm_thick_by_direct_absorption_percent": 0.0}, "structure": {"cell": {"a": 4.37, "b": 7.218, "c": 5.602, "beta": 96.47}, "sites": [["Ag", "2i", 0, 0.2575, 0], ["Sr", "1g", 0.5, 0, 0.5], ["Ge", "1h", 0.5, 0.5, 0.5], ["F", "2m", -0.0013, 0, 0.2587], ["F", "2n", 0.1477, 0.5, 0.3045], ["F", "4o", 0.3754, 0.3146, 0.6866]], "relaxed_in": "r²SCAN", "starting_structure": "a calculated one from the Alexandria database"}, "ground_state": {"method": "r²SCAN", "program": "dft", "energy_above_hull_meV_per_atom": 69, "magnetic_order": "none"}, "notes_on_the_results": {"notes": ["Every transition is moved up by 1.51 eV, which makes the least direct gap 3.70 eV, as in HSE06. That is also its band gap.", "The transition across r²SCAN's least direct gap, at Γ, is forbidden or nearly so: its Kane energy 2|p|²/m is under 0.01 eV. The first transition at that point whose mean Kane energy is 1 eV or more lies 3.03 eV higher.", "Direct absorption that is under 1 per μm, but can still matter in a thick piece, begins at the least direct gap of 3.70 eV.", "Some polarisation reaches 1 per μm at 4.66 eV, and at 5.33 eV all of them do, a spread of 0.67 eV. The first polarisation lies nearly perpendicular to the ab plane and the last at 47° from a, 45° apart.", "Up to 11 eV, the mean ε₂, smoothed by 0.1 eV, has a peak of 1.6 at 10.2 eV."]}, "run_times": {"this_property": ["HSE06 single point with band energies (12 atoms, 48 k-points, bands at 4 k-points): 19 s on 16 vCPUs (AMD EPYC).", "r²SCAN single point with independent-particle optics, 2 runs (12 atoms, 90 k-points): 17 s (1 k-point for the optics, 23 empty bands) and 4.1 min (43 empty bands, k·p interpolation between the k-points) on 4 vCPUs (AMD EPYC).", "Together these used 23 vCPU-minutes."]}}